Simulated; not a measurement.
{"formula": "PdCu2Zn8", "space_group": "Imm2", "property": "plasma frequency and Fermi velocity", "method": {"name": "r²SCAN", "program": "The DFT code and BoltzTraP2 26.3.1", "known_error": "In our tests on 28 metals, its plasma frequencies missed the measured ones by 13% in the median and were mostly too high, most of all in the magnets Fe and FeSn, at 1.7 and 2.6 times the measured."}, "notes": ["BoltzTraP2 interpolated the bands from 4348 irreducible k-points. The sums over the Fermi surface are at 300 K, without spin–orbit coupling. The plasma frequency is Drude's, unscreened. All electrons are taken to have one mean free path λ, which isn't calculated. Correlations that make electrons heavier are left out."], "values": {"plasma_frequency_eV": 6.67, "rms_fermi_velocity_1e5_m_per_s": 9.51, "resistivity_times_mean_free_path_1e-16_ohm_m2": 11.2, "lowest_plasma_frequency_eV": 5.37, "highest_plasma_frequency_eV": 7.46, "resistivity_times_mean_free_path_along_best_axis_1e-16_ohm_m2": 9.38, "resistivity_times_mean_free_path_along_worst_axis_1e-16_ohm_m2": 15.6}, "structure": {"cell": {"a": 4.093, "b": 12.076, "c": 6.154}, "sites": [["Pd", "2a", 0, 0, 0], ["Cu", "4d", 0, 0.3509, 0.0544], ["Zn", "2a", 0, 0, 0.5699], ["Zn", "2b", 0, 0.5, 0.7878], ["Zn", "4d", 0, 0.166, 0.2808], ["Zn", "4d", 0, 0.1923, 0.7659], ["Zn", "4d", 0, 0.3643, 0.4762]], "relaxed_in": "r²SCAN", "starting_structure": "a calculated one from the Alexandria database"}, "ground_state": {"method": "r²SCAN", "program": "dft", "energy_above_hull_meV_per_atom": 77, "magnetic_order": "none"}, "notes_on_the_results": {"notes": ["The plasma frequency is 7.46 eV along a, 6.99 along c and 5.37 along b, with a root mean square of 6.67. On their own k-mesh, these sums have 0.26 states per eV and atom at the Fermi level.", "The resistivity times λ is 9.38 × 10⁻¹⁶ Ω m² along a, 10.2 along c and 15.6 along b, with a harmonic mean of 11.2.", "The remaining notes are on the crystal's structure and ground state.", "The crystal's relaxation began in space group C2 with 11 atoms in the primitive cell, and ended within 0.03 Å of the higher symmetry of space group Imm2."]}, "run_times": {"this_property": ["r²SCAN single point with band energies, 12 runs (11 atoms, 320 k-points): from 17 s (bands at 93 k-points) to 69 s (bands at 1,449 k-points) on 16 vCPUs, summing to 8.0 min.", "BoltzTraP2, band interpolation and Boltzmann transport, 4 runs (11 atoms, 6 bands): from 11 s (249 irreducible k-points) to 19 s (1,634 irreducible k-points) on 4 vCPUs (Intel Xeon), summing to 55 s.", "BoltzTraP2, band interpolation and Boltzmann transport (11 atoms, 6 bands, 4,348 irreducible k-points): 83 s on 32 vCPUs (AMD EPYC).", "Together these used 2.9 vCPU-hours."]}}